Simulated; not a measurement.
{"formula": "MnSnF6", "space_group": "Fm-3m", "property": "refractive index and optical absorption", "method": {"name": "r²SCAN+U by independent particles, moved to HSE06's gap, without excitons, local fields, phonons or spin–orbit coupling", "program": "dft", "known_error": "We have no test on magnets, and in our tests on 54 other crystals with direct gaps over 1.2 eV, it missed the refractive index measured below the gap by 3% on average."}, "notes": ["In a magnet one shift for all transitions is crude, and those within an ion's own shell, which colour many such crystals, are missing. Its magnetic order, with its orbitals, has less symmetry than the given structure, and so adds to any difference between polarisations. Domains, or warmth, would average that part out.", "The onsets share the error of HSE06's gap. We have no test on such magnets, and in our tests on 44 magnetic insulators of 3d metals HSE06 missed the measured gap by 0.7 eV on average.", "The remaining notes are on the crystal's structure and ground state.", "In our tests on five chlorides and bromides, the gap in r²SCAN with a U was up to 1.5 eV too narrow. We have tested no fluoride, whose gap may be several eV too narrow.", "r²SCAN+U can choose the wrong magnetic order, or give one to a crystal that really has none."], "caution": "Some of these results are doubtful; see the notes after them.", "structure": {"cell": {"a": 8.143}, "sites": [["Mn", "4a", 0, 0, 0], ["Sn", "4b", 0.5, 0.5, 0.5], ["F", "24e", 0.258, 0, 0]], "relaxed_in": "r²SCAN+U (U = 1.7 eV on Mn)", "starting_structure": "a calculated one from the Alexandria database"}, "values": {"refractive_index_at_long_wavelengths": 1.42, "electronic_permittivity": 2.01, "refractive_index_at_589_nm": 1.43, "abbe_number": 43, "onset_of_direct_absorption_at_1_per_μm_eV": 4.6, "onset_above_band_gap_eV": 0.67, "onset_of_direct_absorption_at_10_per_μm_eV": 5.44, "direct_absorption_at_589_nm_per_μm": 0, "efficiency_of_an_ideal_solar_cell_0.5_μm_thick_by_direct_absorption_percent": 0.0}, "ground_state": {"method": "r²SCAN+U", "program": "dft", "energy_above_hull_meV_per_atom": 11, "magnetic_order": "antiferromagnetic"}, "notes_on_the_results": {"notes": ["Every transition is moved up by 1.01 eV, which makes the least direct gap 3.94 eV, as in HSE06. That is also its band gap.", "The transition across r²SCAN+U's least direct gap is forbidden or nearly so: its Kane energy 2|p|²/m is under 0.01 eV. No transition at that point up to 3.0 eV higher has a mean Kane energy of 1 eV.", "Direct absorption that is under 1 per μm, but can still matter in a thick piece, begins at the least direct gap of 3.94 eV.", "Some polarisation reaches 1 per μm at 4.51 eV, and at 4.79 eV all of them do, a spread of 0.28 eV.", "Up to 11 eV, the mean ε₂, smoothed by 0.1 eV, has peaks of 1.2 at 5.8 eV and 1.0 at 8.9 eV.", "The order of its spins splits polarisations that the given structure makes alike, so the spread of the onsets is unsure, and the birefringence may owe something to that order.", "The remaining notes are on the crystal's structure and ground state.", "The crystal lies 11 meV per atom above another structure of this formula, one from the Materials Project in space group R-3."]}, "run_times": {"this_property": ["HSE06 single point with band energies (16 atoms, 32 k-points, bands at 2 k-points, spin-polarised): 21 s on 16 vCPUs (AMD EPYC).", "r²SCAN+U single point with independent-particle optics (16 atoms, 216 k-points, 136 bands, k·p interpolation between the k-points, spin-polarised): 32 s on 16 vCPUs (AMD EPYC).", "r²SCAN+U single point with independent-particle optics (16 atoms, 216 k-points, 1 k-point for the optics, 38 empty bands, spin-polarised): 31 s on 16 vCPUs (AMD EPYC).", "Together these used 22 vCPU-minutes."]}}